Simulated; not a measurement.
{"formula": "BaScIn2", "space_group": "P4/mmm", "property": "electric field gradients and quadrupole couplings", "method": {"name": "r²SCAN", "program": "dft", "known_error": "In our tests on 74 crystals, 83 quadrupole couplings of various elements lay typically 10% from the measured ones, and within 25% four times in five, though small ones can be far off."}, "notes": ["The gradients are for atoms at rest. Vzz is the tensor's principal value of largest size. A coupling is the size of eQVzz/h, for the isotope's tabulated quadrupole moment Q (Stone, IAEA, INDC(NDS)-0833, 2021).", "Spin–orbit coupling is left out, which can move the gradients at and beside In. In our tests it moved some heavy elements' by next to nothing, and Bi's in Bi₂Se₃ by over half."], "caution": "Some of these results are doubtful; see the notes after them.", "values": {"sites": {"Ba": {"Vzz_1e21_V_per_m2": -11.7, "asymmetry": 0.0, "isotope": "137Ba", "quadrupole_coupling_size_MHz": 66.6, "highest_NQR_line_MHz": 33.3}, "Sc": {"Vzz_1e21_V_per_m2": 2.51, "asymmetry": 0.0, "isotope": "45Sc", "quadrupole_coupling_size_MHz": 13.4, "highest_NQR_line_MHz": 2.86}, "In": {"Vzz_1e21_V_per_m2": -1.85, "asymmetry": 0.0, "Vzz_axis": "along c (towards a neighbouring In)", "isotope": "115In", "quadrupole_coupling_size_MHz": 34.6, "highest_NQR_line_MHz": 5.76}}}, "structure": {"cell": {"a": 3.816, "c": 8.056}, "sites": [["Ba", "1a", 0, 0, 0], ["Sc", "1b", 0, 0, 0.5], ["In", "2h", 0.5, 0.5, 0.307]], "relaxed_in": "r²SCAN", "starting_structure": "a calculated one from the Alexandria database"}, "ground_state": {"method": "r²SCAN", "program": "dft", "energy_above_hull_meV_per_atom": 62, "magnetic_order": "none"}, "notes_on_the_results": {"notes": ["By Löwdin's projections, In's p orbital along the axis of Vzz holds 0.76 electrons, and the two across it 0.78 each on average. These counts move charge from anions to cations, so they compare only between sites with like neighbours, and to about 0.03 electron. In our tests an imbalance of under 0.2 electron followed the gradient poorly.", "At Ba and Sc, a coarser mesh of k-points may change the gradient by up to a quarter, or by 0.04 × 10²¹ V/m² where it is small."]}, "run_times": {"this_property": ["r²SCAN single point with electric field gradients (4 atoms, 8,712 k-points): 13 s on 16 vCPUs (AMD EPYC).", "r²SCAN single point with electric field gradients (4 atoms, 3,150 k-points): 21 s on 4 vCPUs (AMD EPYC).", "r²SCAN single point (4 atoms, 1,960 k-points): 24 s on 4 vCPUs (AMD EPYC).", "Together these used 6.5 vCPU-minutes."]}}